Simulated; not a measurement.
{"material": "amorphous B₀.₈Sc₀.₂O₁.₅ on Ge", "family": "amorphous insulators on silicon, germanium and other cubic channels", "design": {"channel": "Ge", "host": "B", "guest": "Sc", "share": 0.2, "nitrogen": 0}, "what": "band alignment of amorphous B₀.₈Sc₀.₂O₁.₅ and Ge(001), as the mean of 10 stacks", "method": "A stack is periodic, with two abrupt interfaces on Ge(001), and has no native oxide, interlayer, hydrogen or fixed charge. The insulator has just enough extra anions to take the electrons of the faces' cut bonds. The insulator was melted and quenched between the faces by the learned potential PET-MAD, with every mass set to 25 u, under restraints that keep the channel whole, its back bonds free of anions, the anions apart and the film unpolarised. Then r²SCAN relaxed it for up to about eight steps at one k-point, with the channel's inner planes held, and lined up the two sides by the potentials at their atoms. The insulator's edges are medians over 6 cells of the glass alone, which PET-MAD quenched and r²SCAN relaxed. They are from PBE0 with 1/ε∞ of exact exchange, in one snapshot of PET-MAD's zero-point and 300 K vibrations. The channel's edges are HSE06's at r²SCAN's lattice, with the valence edge raised as spin–orbit coupling raises r²SCAN's. The code is our DFT code, but for the channel's lattice and spin–orbit shift and the glass's ε∞, which are VASP's. The optical permittivity is from r²SCAN in VASP.", "check_against_measurements": {"summary": "This method failed its check, against internal photoemission from one group on 12 channels and photoemission from seven groups on silicon. Between channels, a change in the insulator's conduction edge over the channel's valence edge was 0.68 eV off (root mean square), where 0.5 was allowed and predicting no change gives 0.70. A change of insulator was 0.69 eV off for electrons, against 0.64, and 0.87 for holes, against 0.92. Without silica, both were about twice as far off as predicting no change. Against internal photoemission, the conduction edges of insulators other than silica lay 0.5 eV too low on silicon, on average, and 0.5 eV too high on germanium. Barriers for holes were 0.7 eV too high on average, and Al₂O₃'s and HfO₂'s on silicon 0.9 to 2.3 eV too high. Nine of the alloy channels weren't compared, SiGe among them. The channel's gap, which the barrier for electrons subtracts, is unchecked, as are the density, the permittivity and the bonds.", "properties": {}}, "caveats": ["The potential feels no long-range field, and it sets where the ions near the interface end up, and so the interface's dipole. Melting eight pairs again in r²SCAN moved their mean barriers by up to 0.7 eV, and the standard errors leave that out.", "A stack has a gap if r²SCAN gives it over 0.3 eV at its one k-point. The others are averaged in, and the mean is unsound if they are the majority.", "By our own rule, a cell is partly crystallised if its cations' strongest Bragg peak is over half a perfect crystal's. Glassy ones have 0.15 to 0.4 of it, and some lie between.", "The hybrid's gaps of these glasses can miss those of real films by about 2 eV either way. Silica's is 9.9 eV against a measured 8.9 (Afanas'ev and Stesmans, 2000)."], "percent_of_stacks_with_a_gap": 80.0, "channel_gap_ev": 0.618, "values": {"electron_barrier_ev": 4.499, "hole_barrier_ev": 3.667, "insulator_gap_ev": 8.784, "density_g_cm3": 2.054, "optical_permittivity": 2.388}, "standard_errors_of_sampling": {"electron_barrier_ev": 0.21, "hole_barrier_ev": 0.238, "insulator_gap_ev": 0.13, "density_g_cm3": 0.022, "optical_permittivity": 0.021}, "standard_deviation_between_stacks_ev": 0.654, "with_the_glass_edges_from": {"r2scan": {"electron_barrier_ev": 3.018, "hole_barrier_ev": 1.473}, "hse06": {"electron_barrier_ev": 3.672, "hole_barrier_ev": 2.295}, "dielectric_dependent_pbe0_at_rest": {"electron_barrier_ev": 4.605, "hole_barrier_ev": 3.86}}, "partly_crystallised_but_counted_with_the_rest": {"stacks": "0 of 10", "cells_of_the_glass": "0 of 6"}, "definitions": "The barrier for holes is the channel's valence edge less the insulator's, and that for electrons is the insulator's conduction edge less the channel's. By our own rule, the glass's valence edge passes over one filled level for every 20 anions, which in oxides usually puts it 0.2 to 0.7 eV under the highest, and with nitrogen can put it further. Its conduction edge passes over up to as many empty levels that are spread over fewer than ten atoms.", "run_times": ["r²SCAN and HSE06 on the channel's crystal in our DFT code (8 atoms): 44 s on 16 vCPUs (Intel Xeon).", "melt, quench and vibrations of the glass with PET-MAD, 6 runs (125 atoms): 2,431 to 2,560 s each on 4 vCPUs (AMD EPYC).", "r²SCAN relaxation of the glass in our DFT code, 6 runs (125 atoms): 290 to 943 s each on 16 vCPUs (AMD EPYC).", "levels of the glass in our DFT code, once with HSE06 and twice with dielectric-dependent PBE0, 6 runs (125 atoms): 259 to 428 s each on 16 vCPUs (AMD EPYC, Intel Xeon).", "melt and quench of the insulator on the channel with PET-MAD, 10 runs (254 atoms): 659 to 2,481 s each on 16 vCPUs (AMD EPYC, Intel Xeon).", "r²SCAN relaxation of the stack in our DFT code, 10 runs (254 atoms): 330 to 753 s each on 16 vCPUs (AMD EPYC, Intel Xeon)."]}